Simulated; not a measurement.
{"guest": "W", "face": "Ru(10-11)", "about": "W in place of Ru, from the face inwards. That bears on whether it gathers at the face of a growing film of Ru, or is buried in it. The face was cut from the crystal with a = 2.71, c = 4.28 Å.", "method": "Plane-wave PAW DFT in VASP 6.6.1, with its usual datasets at 450 eV. rev-vdW-DF2 made the structures, from the proposals of the learned potential PET-MAD. RPBE, BEEF-vdW and r²SCAN+rVV10 are single points on those, with all lengths scaled to each one's own lattice. The face is an ideal one, in a small cell with no other defect, and energies are electronic unless they say otherwise. The slab is Ru60, 10.5 Å thick with its lowest 20 atoms held, in a cell of 0.66 nm² by 24.1 Å. Its k-mesh is 3×3 for structures and 4×4 shifted for energies, which are extrapolated from a Gaussian smearing of 0.2 eV, and have a dipole correction. The slab's runs have no spin, and each state was tested for a magnet from one start in rev-vdW-DF2. Against rev-vdW-DF2's, lengths are +0.9% in RPBE, +0.8% in BEEF-vdW, -0.3% in r²SCAN+rVV10. The guest is counted from solid W, and the atom that it replaces from solid Ru.", "search": "One Ru atom was replaced in each of 4 of its planes. At each site, PET-MAD relaxed 32 starts up to 1.5 Å off the site, and DFT the lowest one or two that stayed within 2.4 Å of it and left the other atoms on theirs. Any structure in which whole planes of the film had slid was set aside, even if lower, since these values are for the unfaulted film. The guest may be lower between the atoms, on top of the face, or where a neighbour has filled the site, none of which is sought here, and nor is any barrier.", "known_errors": ["Our check against measurements, mostly quoted ones, had only lone atoms in pure metals, with no halogen and only two on a lattice site. It added the interstitials' zero-point energies. For the deepest H's energy against the enthalpy of solution in the bulk, in 14 cases (H), rev-vdW-DF2 was off by a mean 0.11 eV (24% of their mean size), and by 21% in the changes between them, which met our mark. The first figure is 42% in RPBE, 52% in BEEF-vdW and 23% in r²SCAN+rVV10. For the face's state against the deepest, beside the enthalpy of segregation, in 15 cases (C, S, Si and H), rev-vdW-DF2 was off by a mean 0.29 eV (23% of their mean size), and by 56% in the changes between them, which missed our mark. The first figure is 25% in RPBE, 25% in BEEF-vdW and 30% in r²SCAN+rVV10. Those on a lattice site were off by 0.70 eV (50%) and 0.75 eV (79%), against measurements that we had marked beforehand as weak.", "In random samples, the differences between a case's states and tops moved by a mean 0.01 eV (1% of their mean size) and at most 0.10 eV, in 174 cases, with two more k-points each way in rev-vdW-DF2. Lone atoms' formation energies then moved by a mean 0.01 eV (1% of their mean size) and at most 0.14 eV, in 171 cases. The Bader charges' grid wasn't tested.", "Our DFT code, a second code with its own datasets, differed on the energies between states and tops by a mean 0.02 eV (1% of their mean size) and at most 0.14 eV, in 122 cases, and in r²SCAN+rVV10 by a mean 0.02 eV (1% of their mean size) and at most 0.15 eV, in 122 cases. It didn't repeat the formation energies.", "On lattice sites, a larger slab moved those differences in rev-vdW-DF2 by a mean 0.11 eV (13% of their mean size) and at most 0.53 eV, in 18 cases, and the formation energies by a mean 0.09 eV (5% of their mean size) and at most 0.59 eV, in 20 cases.", "Between the atoms, a larger slab moved those differences in rev-vdW-DF2 by a mean 0.08 eV (4% of their mean size) and at most 0.37 eV, in 9 cases, and the formation energies by a mean 0.05 eV (4% of their mean size) and at most 0.20 eV, in 9 cases.", "With three times the starts, on the same potential, 1 of 119 states and 1 of 15 tops were new or over 0.05 eV lower."], "sites": [{"site_under_the_outermost_atoms_Å": 0.0, "the_guest_lies": "in the site", "formation_energy_eV": {"rev-vdW-DF2": 0.0, "RPBE": 0.09, "BEEF-vdW": 0.13, "r²SCAN+rVV10": 0.06, "range": "0.13 eV, of values near zero", "signs": "too near zero to tell"}, "energy_over_that_at_4.4_Å_eV": {"rev-vdW-DF2": 0.28, "RPBE": 0.35, "BEEF-vdW": 0.4, "r²SCAN+rVV10": 0.28, "range": "0.12 eV, 37% of their mean size", "signs": "agree"}, "in_rev-vdW-DF2": {"move_off_the_site_Å": 0.04, "height_over_the_clean_face's_outermost_atoms_Å": 0.03, "nearest_neighbours_Å": {"Ru": [2.55, 2.64, 2.65, 2.65, 2.66, 2.66, 2.7, 2.7]}, "bader_charge_e": 0.64, "largest_move_of_a_film_atom_Å": 0.02, "it_and_its_neighbours_Å": "W 0.00 0.00 0.03; Ru -0.66 -0.91 -2.26; Ru 1.53 2.12 -0.29; Ru -2.43 -1.03 -0.29; Ru -0.21 -2.63 -0.29; Ru -0.47 1.70 -1.97; Ru 1.76 0.10 -1.97; Ru 2.18 -1.59 0.01; Ru -2.20 1.56 0.01"}}, {"site_under_the_outermost_atoms_Å": 0.3, "the_guest_lies": "in the site", "formation_energy_eV": {"rev-vdW-DF2": 0.02, "RPBE": 0.09, "BEEF-vdW": 0.12, "r²SCAN+rVV10": 0.08, "range": "0.10 eV, of values near zero", "signs": "too near zero to tell"}, "energy_over_that_at_4.4_Å_eV": {"rev-vdW-DF2": 0.29, "RPBE": 0.34, "BEEF-vdW": 0.38, "r²SCAN+rVV10": 0.3, "range": "0.09 eV, 27% of their mean size", "signs": "agree"}, "in_rev-vdW-DF2": {"move_off_the_site_Å": 0.04, "height_over_the_clean_face's_outermost_atoms_Å": -0.27, "nearest_neighbours_Å": {"Ru": [2.63, 2.63, 2.63, 2.64, 2.64, 2.68, 2.68, 2.72, 2.73]}, "bader_charge_e": 0.68, "largest_move_of_a_film_atom_Å": 0.03, "it_and_its_neighbours_Å": "W 0.00 0.00 -0.27; Ru -1.97 -0.41 -1.96; Ru 0.24 -2.00 -1.96; Ru -1.53 -2.12 0.03; Ru 0.22 2.62 0.02; Ru 2.41 1.04 0.02; Ru -0.42 1.72 -2.28; Ru 1.76 0.15 -2.28; Ru 2.23 -1.56 -0.28; Ru -2.19 1.62 -0.28"}}, {"site_under_the_outermost_atoms_Å": 2.3, "the_guest_lies": "in the site", "formation_energy_eV": {"rev-vdW-DF2": -0.53, "RPBE": -0.52, "BEEF-vdW": -0.52, "r²SCAN+rVV10": -0.49, "range": "0.04 eV, 8% of their mean size", "signs": "agree"}, "energy_over_that_at_4.4_Å_eV": {"rev-vdW-DF2": -0.26, "RPBE": -0.27, "BEEF-vdW": -0.26, "r²SCAN+rVV10": -0.28, "range": "0.02 eV, 7% of their mean size", "signs": "agree"}, "in_rev-vdW-DF2": {"move_off_the_site_Å": 0.04, "height_over_the_clean_face's_outermost_atoms_Å": -2.24, "nearest_neighbours_Å": {"Ru": [2.54, 2.64, 2.64, 2.65, 2.65, 2.67, 2.7, 2.7, 2.72, 2.72, 2.77, 2.77]}, "bader_charge_e": 0.88, "largest_move_of_a_film_atom_Å": 0.04, "it_and_its_neighbours_Å": "W 0.00 0.00 -2.24; Ru 0.66 0.91 0.04; Ru 0.20 2.62 -1.96; Ru 2.42 1.02 -1.96; Ru 0.47 -1.70 -0.26; Ru -1.76 -0.09 -0.26; Ru -1.55 -2.15 -1.94; Ru 0.23 -2.01 -4.02; Ru -1.98 -0.42 -4.02; Ru -2.21 1.59 -2.26; Ru 2.21 -1.59 -2.26; Ru 1.76 0.13 -4.38; Ru -0.44 1.71 -4.38"}}, {"site_under_the_outermost_atoms_Å": 4.4, "the_guest_lies": "in the site", "formation_energy_eV": {"rev-vdW-DF2": -0.27, "RPBE": -0.26, "BEEF-vdW": -0.26, "r²SCAN+rVV10": -0.21, "range": "0.06 eV, 24% of their mean size", "signs": "agree"}, "in_rev-vdW-DF2": {"move_off_the_site_Å": 0.02, "height_over_the_clean_face's_outermost_atoms_Å": -4.36, "nearest_neighbours_Å": {"Ru": [2.65, 2.65, 2.66, 2.66, 2.66, 2.66, 2.72, 2.72, 2.72, 2.72, 2.76, 2.76]}, "bader_charge_e": 0.81, "largest_move_of_a_film_atom_Å": 0.03, "it_and_its_neighbours_Å": "W 0.00 0.00 -4.36; Ru 2.42 1.03 -4.01; Ru 0.21 2.62 -4.01; Ru -1.54 -2.14 -4.01; Ru -1.99 -0.43 -6.08; Ru 0.23 -2.02 -6.08; Ru 0.64 0.89 -1.93; Ru 1.76 0.12 -6.43; Ru -0.44 1.71 -6.43; Ru -2.22 1.58 -4.35; Ru 2.20 -1.60 -4.35; Ru 0.43 -1.73 -2.26; Ru -1.77 -0.14 -2.26"}}], "run_times": ["rev-vdW-DF2 single points on a crystal at several volumes in VASP, 2 runs (1 to 2 atoms): 370 to 403 s each on 16 vCPUs (AMD EPYC).", "RPBE single points on a crystal at several volumes in VASP, 2 runs (1 to 2 atoms): 21 to 45 s each on 16 vCPUs (AMD EPYC).", "BEEF-vdW single points on a crystal at several volumes in VASP, 2 runs (1 to 2 atoms): 228 to 384 s each on 16 vCPUs (AMD EPYC, Intel Xeon).", "r²SCAN+rVV10 single points on a crystal at several volumes in VASP, 2 runs (1 to 2 atoms): 94 to 132 s each on 16 vCPUs (AMD EPYC).", "a search with the learned potential PET-MAD, 5 runs (60 atoms): 32 to 69 s each on 16 vCPUs (AMD EPYC, Intel Xeon).", "rev-vdW-DF2 relaxation of a slab in VASP, with the learned potential PET-MAD choosing the steps, 6 runs (60 atoms): 1,003 to 1,999 s each on 16 vCPUs (AMD EPYC, Intel Xeon).", "rev-vdW-DF2 single point on a slab in VASP, with Bader's charges by critic2, 5 runs (60 atoms): 732 to 1,283 s each on 16 vCPUs (AMD EPYC, Intel Xeon).", "RPBE, BEEF-vdW and r²SCAN+rVV10 single points on a slab in VASP, 5 runs (60 atoms): 3,674 to 6,043 s each on 16 vCPUs (AMD EPYC, Intel Xeon).", "rev-vdW-DF2 test for spin in VASP, 5 runs (60 atoms): 2,128 to 8,072 s each on 16 vCPUs (AMD EPYC, Intel Xeon)."]}